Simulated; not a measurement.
{"formula": "Hf4As3P", "space_group": "P-3m1", "property": "orbital make-up of the electronic states", "method": {"name": "r²SCAN, with Löwdin's projections of the states", "program": "our DFT code", "known_error": "In our tests on 61 crystals, our DFT code and VASP agreed within 0.05 eV on a centre and 1 point on a share nine times in ten, but another choice of orbitals often changes a share by 10 to 60% of itself, and typically moves a centre by 0.1 eV, or by 0.3 for an early metal's d and 0.7 for a metal's p."}, "notes": ["Our DFT code projects the states on free atoms' orbitals, made orthogonal by Löwdin's method, and our own script averages over energy, so counts and shares are approximate.", "A shell's centre is the mean energy of the middle 80% of its filled states, over all its element's atoms, and its marks are the means around their 10% and 90% points. Its count includes its share of the bonds, so a formally empty shell has one too.", "Energies are from the Fermi level, and states are counted down to −17 eV. A shell may have gaps between its marks, so its centre is a mean and needn't be a level. Weight in a distant band can pull a mark far out, and the centre too.", "Densities of states are of both spins, and are converged to about 5%, except beside narrow peaks and in dips. Those at the Fermi level are averaged over about 0.1 eV, so beside a steep edge they take in its tail.", "The rest of the states lies in shells that aren't named, such as most elements' outer s, or in no orbital, as between the atoms. Most metals' empty p shells aren't projected on, so their neighbours' counts and shares take in part of that weight.", "These states are calculated without spin–orbit coupling, which would split Hf 5d."], "values": {"filled_shells": {"Hf 5d": {"electrons_per_atom": 3.1, "centre_eV": -3.56, "lower_mark_eV": null, "upper_mark_eV": -0.7}, "As 4s": {"electrons_per_atom": 1.5, "centre_eV": -12.01, "lower_mark_eV": -13.2, "upper_mark_eV": -10.1}, "As 4p": {"electrons_per_atom": 3.8, "centre_eV": -4.05, "lower_mark_eV": -6.1, "upper_mark_eV": -2.3}, "P 3p": {"electrons_per_atom": 3.7, "centre_eV": -4.65, "lower_mark_eV": -6.4, "upper_mark_eV": -3.1}}, "states_at_the_fermi_level_per_eV_per_atom": 0.26, "mean_states_per_eV_per_atom_in_ranges_from_the_fermi_level": {"−1.5 to 0 eV": 0.31, "−0.3 to 0 eV": 0.22, "0 to 0.3 eV": 0.26, "0 to 1.5 eV": 0.48}, "shares_at_the_fermi_level_percent": {"Hf 5d": 87, "As 4p": 6, "P 3p": 2, "As 4s": 1, "the rest": 5}, "states_at_the_fermi_level_per_eV_per_atom_of_its_element": {"Hf 5d": 0.45, "As 4s": 0.004, "As 4p": 0.042, "P 3p": 0.031}}, "structure": {"cell": {"a": 3.753, "c": 12.617}, "sites": [["Hf", "2d", "1/3", "2/3", 0.12], ["Hf", "2d", "1/3", "2/3", 0.391], ["As", "1a", 0, 0, 0], ["As", "2d", "1/3", "2/3", 0.7464], ["P", "1b", 0, 0, 0.5]], "relaxed_in": "r²SCAN", "starting_structure": "a calculated one from the Open Quantum Materials Database"}, "ground_state": {"method": "r²SCAN", "program": "our DFT code", "energy_above_hull_meV_per_atom": 1, "magnetic_order": "none"}, "notes_on_the_results": {"notes": ["Part of Hf 5d lies far down, among the s bands, which pull its lower mark down to −9.4 eV, so that isn't given as a value.", "Within 1.5 eV of the Fermi level the density of states, per eV and atom and averaged over about 0.1 eV, is highest (0.81) at the upper end of that range. Within 1.5 eV of the Fermi level it is lowest (0.21) at −0.15 eV."]}, "run_times": {"this_property": ["Our DFT code, r²SCAN single point with density of states (8 atoms, 363 k-points, 2,400-point k-mesh for the density of states): 13 s on 16 vCPUs (AMD EPYC)."]}}